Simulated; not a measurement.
{"formula": "Cs2AgNbS4", "space_group": "Fddd", "property": "dielectric response", "method": {"name": "r²SCAN perturbation theory for the field, and r²SCAN+rVV10 finite displacements for the vibrations, at 0 K", "program": "dft", "known_error": "In our tests against measurements, in r²SCAN, electronic permittivities under 5, in transition metals' compounds, were typically 10% off (4 crystals), and static ones under 20 were 4% off (85, mostly measured at room temperature)."}, "notes": ["The indices and the reflectance, at normal incidence, hold well below the gap and above the vibrations, and the polarisability is by Clausius and Mossotti's relation. A single permittivity is a mean over directions, and the single index and the reflectance follow from the mean electronic permittivity. The principal indices are listed lowest first, and the birefringence is their spread.", "Tensors have x along a and y in the plane of a and b, and a Born tensor is that of the atom at its site's listed position, with a row for each direction of the field.", "The listed frequencies are harmonic, at Γ and transverse, with each degenerate set given once. Stability away from Γ wasn't calculated.", "The remaining notes are on the crystal's structure and ground state.", "r²SCAN+rVV10 puts Cu's and Ag's filled d levels too high, so such a compound's gap is typically 0.6 to 1.1 eV too narrow, and can close."], "caution": "Some of these results are doubtful; see the notes after them.", "values": {"static_permittivity": 6.41, "electronic_permittivity": 3.93, "ionic_permittivity": 2.48, "refractive_index": 1.98, "principal_refractive_indices": [1.87, 1.917, 2.15], "birefringence": 0.28, "reflectance_below_the_gap": 0.109, "electronic_polarisability_Å3_per_formula_unit": 29.9, "static_permittivity_tensor": [[7.33, 0, 0], [0, 6.3, 0], [0, 0, 5.59]], "electronic_permittivity_tensor": [[4.62, 0, 0], [0, 3.68, 0], [0, 0, 3.5]], "born_charges_e": [{"site": "Cs", "mean": 1.34, "tensor": [[1.22, 0.01, 0], [0.08, 1.41, 0], [0, 0, 1.4]]}, {"site": "Ag", "mean": 0.36, "tensor": [[0.21, 0, 0], [0, 0.43, 0], [0, 0, 0.42]]}, {"site": "Nb", "mean": 2.43, "tensor": [[3.62, 0, 0], [0, 2.08, 0], [0, 0, 1.59]]}, {"site": "S", "mean": -1.37, "tensor": [[-1.57, 0.8, -0.67], [0.4, -1.33, 0.66], [-0.27, 0.56, -1.2]]}], "infrared_active_frequencies_cm-1": [41, 42, 53, 68, 71, 82, 85, 85, 151, 155, 158, 199, 203, 255, 414, 422, 426], "permittivity_that_each_adds": [0.2, 0.31, 0.1, 0.04, 0.29, 0.01, 0.49, 0.51, 0.06, 0.0, 0.0, 0.03, 0.02, 0.04, 0.19, 0.11, 0.08], "other_optical_frequencies_cm-1": [16, 24, 30, 40, 43, 59, 62, 70, 70, 75, 84, 85, 87, 152, 155, 163, 164, 168, 202, 203, 251, 251, 256, 413, 413, 420, 427, 439], "highest_polar_longitudinal_frequency_cm-1": 440}, "structure": {"origin_choice": 2, "cell": {"a": 5.934, "b": 14.034, "c": 24.375}, "sites": [["Cs", "16g", 0.125, 0.125, 0.4453], ["Ag", "8a", 0.125, 0.125, 0.125], ["Nb", "8b", 0.125, 0.125, 0.625], ["S", "32h", 0.0924, 0.2786, 0.9297]], "relaxed_in": "r²SCAN+rVV10", "starting_structure": "a measured one from the Crystallography Open Database"}, "ground_state": {"method": "r²SCAN+rVV10", "program": "dft", "energy_above_hull_meV_per_atom": 0, "magnetic_order": "none"}, "notes_on_the_results": {"notes": ["Of the 2.48 that the ions add to the mean permittivity, 0.51 comes from the vibration at 85 cm⁻¹ (kinetic energy 35% Cs, 34% S and 28% Nb), 0.49 from that at 85 cm⁻¹ (34% Cs, 33% S and 31% Nb) and 0.31 from that at 42 cm⁻¹ (83% Cs). The lowest vibration that adds 0.1 or more is at 41 cm⁻¹ (84% Cs and 11% Ag), and adds 0.20. The polar vibrations' mean frequency, weighted by what each adds and taken over inverse squares, is 67 cm⁻¹.", "The lowest optical vibration's kinetic energy is 72% Cs and 16% S, and the highest one's 66% S and 33% Nb.", "The lowest frequency is too near zero to tell whether the crystal would distort, since for such a vibration a real one under 20 cm⁻¹ can't be told from an imaginary one.", "The structure's symmetry forbids piezoelectricity."]}, "run_times": {"this_property": ["r²SCAN+rVV10 finite-difference Γ-point phonons with their ground state (16 atoms, 40 k-points): 74 s on 16 vCPUs (AMD EPYC).", "r²SCAN DFPT permittivity and Born charges with their ground state (16 atoms, 40 k-points, further k-points of its own for the field's response): 33 s on 16 vCPUs (AMD EPYC).", "Together these used 29 vCPU-minutes."]}}